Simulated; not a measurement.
{"formula": "K4SrU3O12", "space_group": "Im-3m", "property": "orbital make-up of the electronic states", "method": {"name": "r²SCAN, with Löwdin's projections of the states", "program": "our DFT code", "known_error": "In our tests on 61 crystals, our DFT code and VASP agreed within 0.05 eV on a centre and 1 point on a share nine times in ten, but another choice of orbitals often changes a share by 10 to 60% of itself, and typically moves a centre by 0.1 eV, or by 0.3 for an early metal's d and 0.7 for a metal's p."}, "notes": ["Our DFT code projects the states on free atoms' orbitals, made orthogonal by Löwdin's method, and our own script averages over energy, so counts and shares are approximate.", "A shell's centre is the mean energy of the middle 80% of its filled states, over all its element's atoms, and its marks are the means around their 10% and 90% points. Its count includes its share of the bonds, so a formally empty shell has one too.", "What a shell has below the lowest energy that is counted, as in the 2s bands of N, O and F, is left out, so its count can be short.", "Energies are from the valence-band top, and states are counted down to −12 eV, or −17 for K 3p. A shell may have gaps between its marks, so its centre is a mean and needn't be a level. Weight in a distant band can pull a mark far out, and the centre too.", "In reality the 5f states of U are much changed by spin–orbit coupling and by correlation, which are left out, so their figures are only a rough guide.", "The shares of the highest filled and the lowest empty state are means over any states that are degenerate with them. Those within 0.3 eV can differ, since a flatter band nearby can outweigh that state.", "The rest of the states lies in shells that aren't named, such as most elements' outer s, or in no orbital, as between the atoms. Most metals' empty p shells aren't projected on, so their neighbours' counts and shares take in part of that weight.", "The empty d shell of Sr is projected on for the shares, and not for the counts.", "The d shells of Sr and U are wide enough to take in part of the neighbours' states, so their weight in the filled states can be too high.", "The remaining notes are on the crystal's structure and ground state.", "Where empty 5f levels set the gap, that in r²SCAN can be far narrower than a hybrid functional's, and we haven't tested it against measurement.", "With spin–orbit coupling a gap in r²SCAN is usually too narrow, so it needn't be nearer the real one than the gap without."], "values": {"filled_shells": {"K 3p": {"electrons_per_atom": 6.0, "centre_eV": -12.1, "lower_mark_eV": -12.2, "upper_mark_eV": -12.0}, "U 6d": {"electrons_per_atom": 1.7, "centre_eV": -3.0, "lower_mark_eV": -3.6, "upper_mark_eV": -1.8}, "U 5f": {"electrons_per_atom": 2.5, "centre_eV": -1.76, "lower_mark_eV": -2.6, "upper_mark_eV": -0.5}, "O 2p": {"electrons_per_atom": 4.7, "centre_eV": -1.94, "lower_mark_eV": -3.4, "upper_mark_eV": -0.4}}, "shares_within_0.3_eV_of_the_valence_band_top_percent": {"O 2p": 82, "U 5f": 9, "Sr 4d": 1, "the rest": 7}, "shares_within_0.3_eV_of_the_conduction_band_bottom_percent": {"U 5f": 99}, "shares_of_the_highest_filled_state_percent": {"O 2p": 79, "U 5f": 10, "the rest": 11}, "shares_of_the_lowest_empty_state_percent": {"U 5f": 100}}, "structure": {"cell": {"a": 8.702}, "sites": [["K", "8c", 0.25, 0.25, 0.25], ["Sr", "2a", 0, 0, 0], ["U", "6b", 0, 0.5, 0.5], ["O", "12d", 0.25, 0, 0.5], ["O", "12e", 0.2785, 0, 0]], "relaxed_in": "r²SCAN", "starting_structure": "a measured one from the Crystallography Open Database"}, "ground_state": {"method": "r²SCAN", "program": "our DFT code", "energy_above_hull_meV_per_atom": 0, "magnetic_order": "none"}, "notes_on_the_results": {"notes": ["The highest energy at which K 3p holds most of the states is −12.01 eV, and the next band begins 7.90 eV above that."]}, "run_times": {"this_property": ["Our DFT code, r²SCAN single point with density of states, 2 runs (20 atoms, 4×4×4 k-mesh, 9×9×9 k-mesh for the density of states): 13 to 15 s each on 16 vCPUs (AMD EPYC).", "Of these, the runs added for the analysis of the shells (methods run: r²SCAN) used 3.5 vCPU-minutes.", "Of these, the runs added for the analysis of the band edges (methods run: r²SCAN) used 4.0 vCPU-minutes.", "A calculation may also rest on runs that weren't added for it."]}}